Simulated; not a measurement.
{"formula": "Sn3Te2S", "space_group": "C2/c", "property": "relaxed structure and formation energy", "method": {"name": "r²SCAN+rVV10", "program": "our DFT code"}, "notes": ["A learned potential took the relaxation's first steps, and DFT finished it. No distortion of lower symmetry was looked for, except any that an order of spins or orbitals brings, so the crystal may be unstable against one.", "The values with spin–orbit coupling rest on a further run, with no atom moved. All the others leave it out. In our tests on six compounds, our DFT code and VASP differed by 0.01 eV per atom on average in the coupling's effect on the formation energy.", "The hull is built from a list of measured and predicted phases of these elements, in the same method. Most of those were relaxed by a learned potential and then loosely by DFT, which in a few left the potential's cell as it was.", "A label such as Sn1 counts that element's sites, in the structure's order.", "The formation energy is relative to grey Sn, trigonal Te and orthorhombic S₈.", "Our list of phases has no other structure of this formula, so none was compared."], "caution": "Some of these results are doubtful; see the notes after them.", "structure": {"cell": {"a": 7.411, "b": 13.392, "c": 7.551, "beta": 110.42}, "sites": [["Sn", "4c", 0.25, 0.25, 0], ["Sn", "8f", 0.2234, 0.0779, 0.5134], ["Te", "4e", 0, 0.2643, 0.25], ["Te", "4e", 0, 0.5804, 0.25], ["S", "4e", 0, 0.8983, 0.25]], "relaxed_in": "r²SCAN+rVV10", "before_relaxation": {"source": "a calculated one from the Alexandria database", "space_group": "C2/c", "cell": {"a": 7.55, "b": 13.378, "c": 7.62, "beta": 109.94}, "sites": [["Sn", "4c", 0.25, 0.25, 0], ["Sn", "8f", 0.2238, 0.0774, 0.5085], ["Te", "4e", 0, 0.2618, 0.25], ["Te", "4e", 0, 0.581, 0.25], ["S", "4e", 0, 0.9044, 0.25]]}}, "values": {"formation_energy_eV_per_atom": -0.295, "energy_above_hull_meV_per_atom": 68, "cohesive_energy_eV_per_atom": 3.38, "band_gap_eV": 0.0, "states_at_fermi_level_per_eV_per_atom": 0.002, "unenhanced_sommerfeld_coefficient_mJ_per_K2_per_mol_of_atoms": 0.005, "density_g_per_cm3": 6.09, "volume_Å3_per_atom": 29.26, "magnetic_order": "none", "formation_energy_with_spin_orbit_eV_per_atom": -0.282, "band_gap_with_spin_orbit_eV": 0.0, "states_at_fermi_level_with_spin_orbit_per_eV_per_atom": 0.003, "dimensions_of_bonding": 3, "is_polar": false, "nearest_neighbours_Å": {"Sn–S": 2.85, "Sn–Te": 3.05}, "neighbours": {"Sn1": "2 S at 2.92 Å and 4 Te (2 at 3.08 and 2 at 3.12 Å) [SnS₂Te₄ octahedron, angles 87 to 93°]", "Sn2": "2 S at 2.85 and 3.19 Å and 4 Te (2 at 3.05, 1 at 3.26 and 1 at 3.32 Å) [SnS₂Te₄ octahedron, uneven bonds, angles 85 to 101°]", "Te1": "6 Sn (2 at 3.05, 2 at 3.08 and 2 at 3.26 Å)", "Te2": "6 Sn (2 at 3.05, 2 at 3.12 and 2 at 3.32 Å)", "S": "6 Sn (2 at 2.85, 2 at 2.92 and 2 at 3.19 Å)"}, "shortest_distances_of_other_pairs_Å": {"Sn–Sn": 3.86}, "lowest_mixture_of_other_formulas": [{"formula": "SnTe", "space_group": "Fm-3m", "share_of_atoms": 0.667, "formation_energy_eV_per_atom": -0.283, "structure_is_from": "the Materials Project"}, {"formula": "SnS", "space_group": "Pnma", "share_of_atoms": 0.333, "formation_energy_eV_per_atom": -0.522, "structure_is_from": "the Materials Project"}], "energy_above_that_mixture_meV_per_atom": 68}, "notes_on_the_results": {"notes": ["The states at the Fermi level are averaged over about 0.1 eV. The mesh of k-points doesn't resolve so few, so they and the Sommerfeld coefficient are only rough.", "Through its 4 Te and 2 S, each Sn shares edges with 12 Sn, and corners with 6 Sn (Sn–S/Te–Sn 167 to 179°).", "No moments survive from a start with parallel spins.", "Any gap is under 0.05 eV, as the valence and conduction bands touch or nearly do. They are at most 0.03 eV apart.", "With spin–orbit coupling it has no gap, as the valence and conduction bands overlap by at least 0.03 eV.", "Its bands, in r²SCAN+rVV10, touch or overlap only slightly, and that functional can close a real gap."], "on_the_method": {"known_error": "On compounds with a large volume per atom in our tests, it missed measured formation enthalpies by 0.06 eV per atom and volumes by 1.7% on average. Its competing phases and elements may have used any of our builds. Put on one zero, their energies agreed within 0.13 meV per atom in nine of ten, but about one magnetic run in fifty ended in another state."}}, "run_times": {"relaxation_and_ground_state": ["The learned potential PET-MAD, first guess at the structure, which DFT may not use (12 atoms): 15 s on 4 vCPUs (AMD EPYC).", "Our DFT code, r²SCAN+rVV10 single point, 3 runs (12 atoms): from 11 s (36 k-points, light settings) to 17 s (3×3×3 k-mesh, spin-polarised) on 4 vCPUs (AMD EPYC), summing to 44 s.", "Our DFT code, r²SCAN+rVV10 single point (12 atoms, 5×5×5 k-mesh): 12 s on 16 vCPUs (AMD EPYC).", "Our DFT code, r²SCAN+rVV10 relaxation (12 atoms, 5×5×5 k-mesh, 8 steps): 55 s on 16 vCPUs (Intel Xeon).", "Our DFT code, r²SCAN+rVV10 single point with band energies, 4 runs (12 atoms, 80 k-points): from 8 s (bands at 6 k-points) to 18 s (bands at 129 k-points) on 16 vCPUs (AMD EPYC), summing to 46 s.", "Our DFT code, r²SCAN+rVV10 single point with density of states (12 atoms, 4×4×4 k-mesh, 8×8×8 k-mesh for the density of states): 20 s on 16 vCPUs (AMD EPYC).", "Our DFT code, r²SCAN+rVV10+SOC single point with density of states (12 atoms, 4×4×4 k-mesh, 8×8×8 k-mesh for the density of states): 54 s on 16 vCPUs (AMD EPYC).", "Our DFT code, r²SCAN+rVV10+SOC single point with band energies (12 atoms, 4×4×4 k-mesh, bands at 11 k-points): 22 s on 16 vCPUs (AMD EPYC).", "Together these used 60 vCPU-minutes."]}}